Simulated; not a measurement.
{"material": "amorphous HfAl₂O₅", "defect": "interstitial Co", "method": "These results are calculated by density functional theory, in the hybrid HSE06 unless a key names another functional. The film is modelled by 6 periodic cells, with no surface, which were chosen from 8 for a low energy and a wide gap. First the learned potential PET-MAD-S 1.6 quenched them from the melt at about 70 K/ps, with springs to keep hot anions from pairing. r²SCAN then aged each by keeping whichever of over 100 local disturbances lowered it, and r²SCAN+rVV10 relaxed it to zero stress. Plain r²SCAN then relaxed its atoms once more. Each site is a random hollow of a cell. The film only relaxes about the defect, and isn't melted or annealed with it, so an impurity that was there during growth may be bonded otherwise. The search can move the defect by a bond or more, and to another place at each charge. Our plane-wave PAW DFT code relaxed each charge at fixed volume and spin, first in r²SCAN (500 eV) from distorted starts and from the neighbouring charges' structures, and then in HSE06 (450 eV) from the best of those, and at some sites also from the bond that two holes make in the cell with nothing added, at the k-point (¼, ¼, ¼), with Γ too for the band edges. Spin–orbit coupling and zero-point motion are left out. Charged cells have Kumagai and Oba's correction, and vertical levels that of Gake et al., both in our own code, with the film's dielectric constants from perturbation theory in r²SCAN, at Γ in one to three of its cells. A carrier that is trapped away from the defect gets a point charge of its own, even in a neutral cell. Where such a neutral has one pair and no spin, the defect's point charge is shifted by the dipole of the ions' moves. With a distant carrier the correction is rough, and can be off by more than the error stated below.", "known_error": "In our tests, mostly on vacancies, H and main-group guests in oxides and nitrides, a site's thermodynamic level in HSE06 moved by 0.05 eV in VASP at the same structures (root mean square), by 0.2 in a cell four times as large, and by 0.2 with 60% more starts, which moved a mean of six sites by 0.1. Most hardly moved, and a few by 1 eV or more. Those starts moved HSE06's vertical levels by 0.4 eV, and formation energies in both HSE06 and r²SCAN by 0.2, apart from two sites in Si₃N₄. Where we compared them, HSE06's gaps of such cells lay from about 1.5 eV under measured ones (SiO₂ and AlN) to about 1 over (Nb₂O₅), so whether a level near an edge is in a real film's gap isn't settled.", "check_against_measurements": "In HSE06, eleven vertical levels in amorphous oxides were 0.9 eV from measured absorption, photoemission and detrapping energies (root mean square), which misses our bar of 0.6, though an absorption also has the attraction that these leave out. The error in a change was 1.2 eV, against 2.1 for predicting none. HSE06's thermodynamic levels in two silicate glasses failed against redox potentials in melts: under 80% of pairs were in order, and changes were worse than predicting none. A melt compensates each charge and these cells don't, and the errors follow the defect's charge, by about 1 eV for each unit.", "definitions": "A level is the Fermi level at which two relaxed charges are equal in energy, whatever barrier lies between them. A vertical level keeps the atoms of its first charge, and has no attraction between electron and hole. Each method's edges are its own highest filled and lowest empty levels of the same cell with nothing added. They can be tail states, and they and the film's own traps can lie on the miscoordinated atoms that a fast quench leaves. U is the level at which a charge gains an electron less that at which it loses one. It is given only at sites where every carrier is on or beside the defect, and the spin on the Co changes in both steps with no bond between anions made or broken, so its mean needn't be the difference of the mean levels. A carrier counts as spread if under about half of it lies in a sphere of 15 atoms' volume. So small a cell can't hold a shallow, hydrogen-like state. A state with no unpaired electron is spin-restricted. Each method has its own state of each charge, which is the lowest that it found before any correction, except that one with a spread carrier has to be 0.7 eV lower to count, and one with a carrier trapped elsewhere 0.5 eV. Charges that weren't tried can be lower, as the film itself can trap further carriers. A bond is any contact within 0.45 Å of the covalent radii's sum that no third atom bridges at over 80°. But two cations, or two anions, that have two N or O neighbours in common count as bonded only if they share a filled orbital near the gap. Formation energies have the Fermi level at the method's own valence edge, and exchange atoms with fcc Co. They leave out what the glass itself gained, where undoing the defect shows a gain. If the Co held all the change, its formal valence would be the charge. An atom's spin or share is that in its Voronoi cell. Where a state lists contacts between the film's cations, two that have an N or O neighbour in common appear only if they share a filled orbital near the gap. A real bond can be missing from that list.", "charges_tried": ["+4", "+3", "+2", "+1", "0"], "site": "1 of 6", "place_angstrom": [7.03, 10.26, 7.93], "the_host_cells_atoms_by_number_of_bonds_in_r2scan": {"Al": {"4": 7, "5": 19, "6": 2}, "Hf": {"5": 1, "6": 4, "7": 8, "8": 1}, "O": {"2": 2, "3": 48, "4": 20}}, "structure_before_relaxing_made_from_the_r2scan_host": {"lattice_angstrom": [[10.701, 0.429, -0.087], [0.432, 10.55, 0.058], [-0.091, 0.06, 11.03]], "positions_angstrom": {"Al1": [8.18, 1.33, 3.96], "Al2": [1.84, 8.14, 5.42], "Al3": [6.03, 7.65, 1.26], "Al4": [7.5, 6.1, 3.25], "Al5": [4.05, 1.26, 1.24], "Al6": [1.04, 1.0, 4.58], "Al7": [5.02, 3.07, 10.17], "Al8": [5.67, 1.06, 7.17], "Al9": [3.54, 5.79, 11.49], "Al10": [9.41, 4.62, 0.32], "Al11": [4.93, 4.91, 3.36], "Al12": [7.87, 7.43, 9.69], "Al13": [9.04, 1.75, 6.68], "Al14": [6.92, 3.25, 7.72], "Al15": [5.75, 8.58, 8.24], "Al16": [3.57, 0.97, 8.9], "Al17": [7.53, 7.32, 6.59], "Al18": [1.52, 2.68, 6.97], "Al19": [4.56, 9.72, 5.93], "Al20": [3.55, 9.8, 3.42], "Al21": [8.38, 9.15, 2.15], "Al22": [6.75, 5.09, 10.49], "Al23": [5.56, 7.41, 4.66], "Al24": [1.27, 4.99, 5.55], "Al25": [7.17, 3.0, 2.05], "Al26": [10.53, 2.21, 2.16], "Al27": [9.54, 9.46, 4.95], "Al28": [5.02, 1.67, 4.08], "Hf29": [1.59, 10.29, 7.63], "Hf30": [3.28, 8.94, -0.15], "Hf31": [6.68, 10.73, 10.71], "Hf32": [8.6, 4.65, 5.59], "Hf33": [10.26, 10.85, 10.45], "Hf34": [10.01, 4.77, 8.39], "Hf35": [0.98, 8.99, 2.26], "Hf36": [10.34, 6.63, 2.71], "Hf37": [1.98, 3.88, 2.41], "Hf38": [4.54, 4.37, 6.23], "Hf39": [2.85, 7.07, 8.22], "Hf40": [10.35, 7.93, 7.48], "Hf41": [1.39, 2.87, 10.62], "Hf42": [0.49, 6.99, 10.68], "O43": [7.77, 4.12, 0.75], "O44": [2.21, -0.12, 9.38], "O45": [5.91, 6.91, 2.87], "O46": [2.28, 8.47, 3.8], "O47": [3.92, 5.57, 7.66], "O48": [8.78, 2.19, 2.43], "O49": [4.36, 7.45, 0.81], "O50": [1.09, 3.23, 8.57], "O51": [11.25, 6.41, 8.71], "O52": [6.91, 9.18, 9.52], "O53": [6.84, 9.27, 1.28], "O54": [7.34, 1.5, 7.35], "O55": [7.25, 6.62, 4.98], "O56": [9.96, 6.26, 0.68], "O57": [0.4, 1.39, 6.24], "O58": [4.9, 4.82, 10.82], "O59": [1.22, 8.4, 8.51], "O60": [2.63, 2.28, 1.32], "O61": [0.47, 9.01, 6.15], "O62": [5.11, 2.75, 7.21], "O63": [5.61, 2.14, 0.77], "O64": [2.95, 10.68, 4.95], "O65": [8.56, 2.8, 5.08], "O66": [6.7, 4.52, 6.45], "O67": [4.15, 0.7, 2.89], "O68": [4.6, 5.9, 4.83], "O69": [1.1, 2.42, 3.57], "O70": [1.18, 7.02, 1.69], "O71": [2.02, 4.62, 0.33], "O72": [8.42, 10.05, 3.61], "O73": [3.07, 8.68, 6.64], "O74": [6.48, 3.74, 9.33], "O75": [4.26, 8.16, 9.1], "O76": [5.04, 10.22, 7.71], "O77": [9.79, 9.53, 1.17], "O78": [8.03, 0.95, 10.65], "O79": [5.19, 0.65, 5.5], "O80": [3.66, 5.06, 2.17], "O81": [6.91, 6.78, 0.01], "O82": [4.58, 10.53, 11.15], "O83": [8.78, 3.42, 7.53], "O84": [1.17, 5.21, 3.82], "O85": [10.11, 3.74, 10.13], "O86": [3.32, 2.5, 9.88], "O87": [9.06, 6.25, 7.04], "O88": [5.36, 1.34, 9.22], "O89": [10.69, 4.52, 6.23], "O90": [0.11, 0.19, 3.27], "O91": [10.96, 1.52, 0.46], "O92": [6.58, 1.87, 3.36], "O93": [1.4, 6.61, 6.29], "O94": [8.47, 5.59, 9.7], "O95": [8.94, 0.54, 5.42], "O96": [8.76, 8.59, 6.32], "O97": [2.52, 6.86, 10.29], "O98": [2.85, 9.69, 1.76], "O99": [2.57, 1.3, 7.43], "O100": [10.47, 8.35, 3.78], "O101": [6.9, 7.16, 8.23], "O102": [4.43, 3.36, 4.22], "O103": [6.62, 4.52, 2.99], "O104": [9.51, 8.24, 9.44], "O105": [2.5, 3.84, 6.05], "O106": [8.4, 7.4, 2.43], "O107": [5.84, 8.25, 6.37], "O108": [10.1, 0.73, 8.36], "O109": [1.08, 8.97, 11.05], "O110": [10.76, 3.94, 1.51], "O111": [9.09, 5.32, 3.73], "O112": [4.79, 8.92, 4.29], "Co113": [7.03, 10.26, 7.93]}}, "gap_in_hse06_ev": 5.98, "gap_in_r2scan_ev": 4.72, "levels": [{"charges": "+4/+3", "above_valence_edge_in_hse06_ev": -0.21, "below_conduction_edge_in_hse06_ev": 6.19, "above_valence_edge_in_r2scan_ev": -0.45, "notes_on_hse06": ["Here it lies below the valence edge, so charge +4 is at best metastable."]}, {"charges": "+3/+2", "above_valence_edge_in_hse06_ev": 1.11, "below_conduction_edge_in_hse06_ev": 4.87, "above_valence_edge_in_r2scan_ev": 0.8}, {"charges": "+2/+1", "above_valence_edge_in_hse06_ev": 3.97, "below_conduction_edge_in_hse06_ev": 2.01, "above_valence_edge_in_r2scan_ev": 2.81}, {"charges": "+1/0", "above_valence_edge_in_hse06_ev": 4.89, "below_conduction_edge_in_hse06_ev": 1.09, "above_valence_edge_in_r2scan_ev": 3.73}], "vertical_levels": [{"from_charge": "+4", "to_charge": "+3", "above_valence_edge_in_hse06_ev": 0.95, "below_conduction_edge_in_hse06_ev": 5.03}, {"from_charge": "+3", "to_charge": "+2", "above_valence_edge_in_hse06_ev": 2.91, "below_conduction_edge_in_hse06_ev": 3.07}, {"from_charge": "+2", "to_charge": "+3", "above_valence_edge_in_hse06_ev": -0.34, "below_conduction_edge_in_hse06_ev": 6.32, "notes_on_hse06": ["Here it lies within the valence band."]}, {"from_charge": "+2", "to_charge": "+1", "above_valence_edge_in_hse06_ev": 5.4, "below_conduction_edge_in_hse06_ev": 0.58}, {"from_charge": "+1", "to_charge": "+2", "above_valence_edge_in_hse06_ev": 2.35, "below_conduction_edge_in_hse06_ev": 3.63}, {"from_charge": "0", "to_charge": "+1", "above_valence_edge_in_hse06_ev": 3.02, "below_conduction_edge_in_hse06_ev": 2.96}], "u_by_charge_in_hse06_ev": {"+3": 1.32, "+2": 2.86, "+1": 0.92}, "states_in_hse06": [{"charge": "+4", "unpaired_electrons": 3, "carriers": "on or beside the defect", "formation_energy_in_r2scan_ev": -4.01, "correction_included_in_hse06_ev": 2.79, "bonds_of_the_added_Co": "O at 1.73, O at 1.74, O at 1.78, O at 1.80 Å", "atoms_with_most_spin": [{"atom": "Co113", "spin": 2.35}, {"atom": "O76", "spin": 0.22, "from_the_added_atom_angstrom": 1.8, "bonds": "Co at 1.78, Al at 1.83, Al at 2.23, Al at 2.29 Å"}, {"atom": "O96", "spin": 0.19, "from_the_added_atom_angstrom": 1.7, "bonds": "Co at 1.73, Al at 1.93, Hf at 2.13 Å"}], "other_minima": [{"uncorrected_energy_over_this_in_hse06_ev": 0.02, "unpaired_electrons": 3}], "unpaired_electrons_tried_in_either_method": [1, 3, 5], "starts": {"HSE06": 2, "r²SCAN": 34}, "largest_force_ev_per_angstrom": 0.033, "relaxed_positions_of_atoms_that_moved_over_0.15_angstrom": {"Al1": [8.06, 1.4, 3.8], "Al4": [7.35, 6.25, 3.48], "Al7": [4.98, 3.36, 10.38], "Al8": [5.51, 1.39, 7.16], "Al9": [3.54, 5.97, 11.5], "Al10": [9.39, 4.78, 0.23], "Al11": [4.84, 5.03, 3.24], "Al13": [9.11, 1.53, 6.94], "Al14": [7.09, 3.68, 7.85], "Al15": [5.74, 8.32, 8.2], "Al16": [3.54, 0.98, 9.21], "Al17": [7.62, 6.65, 6.69], "Al18": [1.83, 2.54, 6.95], "Al19": [4.19, 10.22, 5.87], "Al23": [5.27, 7.37, 4.86], "Al24": [1.55, 4.94, 5.54], "Al25": [7.05, 3.16, 2.03], "Al26": [10.35, 2.63, 2.07], "Al27": [9.98, 9.63, 4.63], "Al28": [4.83, 1.8, 3.93], "Hf29": [1.62, 10.29, 7.83], "Hf31": [6.67, 10.59, 10.56], "Hf32": [9.03, 4.3, 5.53], "Hf33": [10.23, 10.95, 10.61], "Hf34": [10.24, 4.66, 8.37], "Hf36": [10.28, 6.44, 2.59], "Hf37": [2.21, 3.9, 2.45], "Hf38": [4.56, 4.85, 6.65], "Hf39": [3.04, 7.16, 8.15], "O44": [1.96, 0.22, 9.6], "O45": [5.74, 6.98, 2.96], "O47": [3.68, 5.31, 8.29], "O48": [8.67, 2.3, 2.41], "O49": [4.47, 7.63, 0.74], "O50": [1.19, 2.96, 8.52], "O52": [6.96, 9.02, 9.45], "O54": [7.28, 1.12, 7.26], "O55": [6.99, 7.01, 5.09], "O56": [9.84, 6.46, 0.55], "O57": [0.63, 1.23, 6.3], "O58": [4.96, 5.01, 10.99], "O61": [0.4, 8.65, 6.07], "O62": [5.53, 3.14, 7.13], "O64": [3.01, 10.89, 4.65], "O65": [8.78, 2.34, 5.19], "O66": [7.17, 4.87, 6.5], "O67": [4.36, 0.54, 2.78], "O68": [4.48, 5.73, 4.82], "O69": [0.88, 2.33, 3.45], "O72": [8.47, 10.16, 3.7], "O73": [2.92, 9.09, 6.63], "O75": [4.21, 8.62, 9.04], "O76": [6.04, 9.66, 6.99], "O77": [9.79, 9.72, 1.27], "O78": [7.95, 0.92, 10.48], "O79": [4.87, 1.09, 5.55], "O80": [3.54, 5.42, 2.17], "O82": [4.55, 10.71, 10.99], "O83": [8.83, 3.24, 7.6], "O85": [10.32, 3.91, 10.2], "O86": [3.48, 2.63, 9.85], "O87": [9.35, 6.08, 6.89], "O88": [5.26, 0.95, 8.85], "O89": [10.98, 4.34, 6.2], "O90": [-0.09, -0.19, 3.77], "O91": [10.84, 1.74, 0.57], "O92": [6.49, 2.07, 3.45], "O93": [1.86, 6.53, 6.31], "O95": [8.83, 0.0, 5.99], "O96": [8.47, 8.38, 6.77], "O99": [2.96, 1.06, 7.42], "O100": [10.43, 8.24, 3.59], "O101": [6.88, 6.94, 8.25], "O102": [4.0, 3.33, 3.48], "O105": [2.81, 3.8, 6.12], "O107": [4.79, 7.17, 6.83], "O110": [10.53, 4.36, 1.69], "O111": [8.95, 5.41, 3.94], "O112": [4.77, 9.03, 4.63], "Co113": [7.78, 9.96, 6.76]}}, {"charge": "+3", "unpaired_electrons": 2, "carriers": "on or beside the defect", "lowest_of_the_charges_tried_at_fermi_levels": "below 1.11 eV", "formation_energy_in_r2scan_ev": -4.46, "correction_included_in_hse06_ev": 1.77, "bonds_of_the_added_Co": "O at 1.75, O at 1.79, O at 1.89, O at 1.93 Å", "atoms_with_most_spin": [{"atom": "Co113", "spin": 1.88}], "other_minima": [{"uncorrected_energy_over_this_in_hse06_ev": 0.19, "unpaired_electrons": 4}], "unpaired_electrons_tried_in_either_method": [0, 2, 4], "starts": {"HSE06": 2, "r²SCAN": 24}, "largest_force_ev_per_angstrom": 0.04, "relaxed_positions_of_atoms_that_moved_over_0.15_angstrom": {"Al1": [8.06, 1.41, 3.82], "Al4": [7.36, 6.23, 3.48], "Al7": [5.03, 3.28, 10.31], "Al8": [5.35, 1.29, 7.2], "Al10": [9.38, 4.79, 0.22], "Al11": [4.85, 5.01, 3.22], "Al13": [9.07, 1.55, 6.95], "Al14": [7.01, 3.38, 7.76], "Al15": [5.69, 8.37, 8.19], "Al16": [3.55, 0.96, 9.29], "Al17": [7.53, 6.64, 6.76], "Al18": [1.95, 2.51, 7.0], "Al19": [4.29, 10.14, 5.86], "Al23": [5.26, 7.32, 4.87], "Al24": [1.53, 4.93, 5.54], "Al25": [7.07, 3.14, 2.01], "Al26": [10.37, 2.62, 2.08], "Al27": [9.95, 9.64, 4.67], "Al28": [4.84, 1.78, 3.91], "Hf29": [1.63, 10.29, 7.84], "Hf31": [6.68, 10.62, 10.61], "Hf32": [8.97, 4.33, 5.56], "Hf33": [10.25, 10.94, 10.6], "Hf34": [10.21, 4.68, 8.36], "Hf36": [10.28, 6.44, 2.61], "Hf37": [2.21, 3.9, 2.44], "Hf38": [4.58, 4.85, 6.66], "Hf39": [2.99, 7.16, 8.12], "O44": [1.93, 0.23, 9.61], "O45": [5.74, 6.94, 2.95], "O47": [3.65, 5.33, 8.28], "O49": [4.47, 7.6, 0.72], "O50": [1.2, 2.99, 8.51], "O54": [7.21, 1.33, 7.28], "O55": [6.98, 6.92, 5.11], "O56": [9.84, 6.45, 0.58], "O57": [0.74, 1.25, 6.31], "O58": [4.97, 4.95, 10.91], "O61": [0.36, 8.62, 6.08], "O62": [5.33, 3.07, 7.16], "O64": [3.04, 10.84, 4.67], "O65": [8.8, 2.37, 5.18], "O66": [7.06, 4.79, 6.55], "O67": [4.36, 0.53, 2.75], "O68": [4.48, 5.68, 4.81], "O69": [0.91, 2.3, 3.44], "O72": [8.47, 10.17, 3.71], "O73": [2.91, 9.09, 6.62], "O75": [4.15, 8.62, 9.04], "O76": [5.83, 9.81, 7.07], "O77": [9.79, 9.72, 1.28], "O78": [7.97, 0.91, 10.5], "O79": [4.88, 1.08, 5.5], "O80": [3.57, 5.39, 2.12], "O82": [4.52, 10.68, 11.01], "O83": [8.85, 3.26, 7.59], "O85": [10.3, 3.91, 10.18], "O86": [3.46, 2.62, 9.88], "O87": [9.25, 6.1, 6.93], "O88": [5.29, 1.05, 8.98], "O89": [10.9, 4.42, 6.19], "O90": [-0.09, -0.19, 3.82], "O91": [10.83, 1.73, 0.56], "O92": [6.49, 2.06, 3.41], "O93": [1.9, 6.52, 6.28], "O95": [8.79, 0.03, 6.02], "O96": [8.35, 8.39, 6.84], "O99": [3.07, 1.08, 7.48], "O100": [10.41, 8.25, 3.6], "O101": [6.77, 6.93, 8.32], "O102": [4.01, 3.31, 3.44], "O105": [2.79, 3.8, 6.11], "O107": [4.78, 7.19, 6.81], "O110": [10.54, 4.35, 1.69], "O111": [8.96, 5.4, 3.93], "O112": [4.8, 8.98, 4.58], "Co113": [7.73, 10.07, 6.83]}}, {"charge": "+2", "unpaired_electrons": 3, "carriers": "on or beside the defect", "lowest_of_the_charges_tried_at_fermi_levels": "above 1.11 eV and below 3.97 eV", "formation_energy_in_r2scan_ev": -3.66, "correction_included_in_hse06_ev": 0.93, "bonds_of_the_added_Co": "O at 1.88, O at 1.94, O at 2.00, O at 2.11 Å", "atoms_with_most_spin": [{"atom": "Co113", "spin": 2.72}], "other_minima": [{"uncorrected_energy_over_this_in_hse06_ev": 0.21, "unpaired_electrons": 3}], "unpaired_electrons_tried_in_either_method": [1, 3], "starts": {"HSE06": 2, "r²SCAN": 18}, "largest_force_ev_per_angstrom": 0.038, "relaxed_positions_of_atoms_that_moved_over_0.15_angstrom": {"Al4": [7.4, 6.33, 3.51], "Al7": [5.02, 3.22, 10.26], "Al8": [5.38, 1.33, 7.17], "Al10": [9.38, 4.79, 0.25], "Al11": [4.91, 5.06, 3.22], "Al13": [9.0, 1.6, 6.87], "Al15": [5.66, 8.43, 8.19], "Al16": [3.49, 0.95, 9.22], "Al17": [7.57, 6.7, 6.78], "Al18": [1.9, 2.56, 6.96], "Al19": [4.27, 10.18, 5.88], "Al20": [3.69, 9.73, 3.38], "Al23": [5.24, 7.36, 4.93], "Al24": [1.53, 4.97, 5.53], "Al25": [7.3, 3.23, 2.25], "Al26": [10.42, 2.61, 2.09], "Al27": [9.93, 9.67, 4.62], "Al28": [4.9, 1.79, 3.87], "Hf32": [8.97, 4.43, 5.6], "Hf34": [10.21, 4.69, 8.38], "Hf36": [10.34, 6.45, 2.62], "Hf37": [2.29, 3.88, 2.44], "Hf38": [4.6, 4.88, 6.66], "Hf39": [2.95, 7.19, 8.09], "O44": [1.85, 0.26, 9.56], "O45": [5.77, 6.95, 2.93], "O47": [3.61, 5.36, 8.25], "O49": [4.44, 7.57, 0.7], "O50": [1.17, 2.99, 8.5], "O55": [6.97, 6.99, 5.14], "O56": [9.87, 6.45, 0.59], "O57": [0.72, 1.3, 6.26], "O61": [0.33, 8.82, 6.13], "O62": [5.28, 3.11, 7.2], "O63": [5.55, 2.03, 0.58], "O64": [3.05, 10.85, 4.65], "O65": [8.81, 2.56, 5.17], "O66": [7.04, 4.83, 6.58], "O67": [4.38, 0.53, 2.74], "O68": [4.48, 5.72, 4.8], "O69": [0.99, 2.31, 3.41], "O73": [2.87, 9.09, 6.6], "O75": [4.1, 8.62, 9.03], "O76": [5.68, 9.85, 7.08], "O78": [8.0, 0.9, 10.5], "O79": [4.89, 1.12, 5.48], "O80": [3.61, 5.4, 2.11], "O82": [4.45, 10.62, 10.94], "O83": [8.88, 3.31, 7.6], "O85": [10.31, 3.93, 10.21], "O86": [3.41, 2.62, 9.82], "O87": [9.26, 6.09, 6.99], "O88": [5.24, 1.08, 8.95], "O89": [10.94, 4.45, 6.2], "O90": [-0.06, -0.18, 3.75], "O91": [10.83, 1.72, 0.55], "O92": [6.58, 2.05, 3.45], "O93": [1.75, 6.59, 6.28], "O95": [8.66, 0.29, 5.66], "O96": [8.46, 8.37, 6.85], "O99": [3.0, 1.08, 7.43], "O100": [10.53, 8.24, 3.69], "O101": [6.75, 6.99, 8.3], "O102": [4.09, 3.33, 3.41], "O103": [6.65, 4.66, 3.12], "O105": [2.8, 3.84, 6.1], "O107": [4.74, 7.21, 6.8], "O108": [9.94, 0.7, 8.27], "O110": [10.52, 4.35, 1.71], "O111": [9.0, 5.51, 3.97], "O112": [4.82, 9.01, 4.59], "Co113": [7.64, 10.05, 6.72]}}, {"charge": "+1", "unpaired_electrons": 2, "carriers": "on or beside the defect", "lowest_of_the_charges_tried_at_fermi_levels": "above 3.97 eV and below 4.89 eV", "formation_energy_in_r2scan_ev": -0.84, "correction_included_in_hse06_ev": 0.36, "bonds_of_the_added_Co": "O at 2.06, O at 2.16, O at 2.26, O at 2.36 Å", "atoms_with_most_spin": [{"atom": "Co113", "spin": 1.99}], "other_minima": [{"uncorrected_energy_over_this_in_hse06_ev": 0.09, "unpaired_electrons": 2}], "unpaired_electrons_tried_in_either_method": [0, 2, 4], "starts": {"HSE06": 2, "r²SCAN": 19}, "largest_force_ev_per_angstrom": 0.023, "relaxed_positions_of_atoms_that_moved_over_0.15_angstrom": {"Al4": [7.37, 6.27, 3.42], "Al7": [4.98, 3.23, 10.24], "Al8": [5.56, 1.22, 7.1], "Al11": [4.87, 5.01, 3.17], "Al13": [9.05, 1.63, 6.8], "Al14": [7.05, 3.36, 7.74], "Al15": [5.73, 8.49, 8.11], "Al16": [3.44, 1.01, 9.15], "Al17": [7.66, 6.75, 6.62], "Al18": [1.77, 2.63, 6.97], "Al19": [4.31, 10.16, 5.84], "Al23": [5.22, 7.34, 4.9], "Al24": [1.54, 4.99, 5.52], "Al25": [7.33, 3.18, 2.28], "Al28": [4.9, 1.79, 3.84], "Hf31": [6.62, 10.74, 10.55], "Hf32": [9.01, 4.43, 5.58], "Hf34": [10.16, 4.71, 8.42], "Hf37": [2.18, 3.87, 2.44], "Hf38": [4.63, 4.82, 6.62], "Hf39": [3.03, 7.19, 8.06], "O44": [1.88, 0.14, 9.5], "O45": [5.76, 6.89, 2.83], "O47": [3.69, 5.35, 8.22], "O49": [4.4, 7.57, 0.68], "O50": [1.13, 3.03, 8.55], "O52": [6.99, 9.17, 9.36], "O55": [6.95, 6.97, 5.03], "O57": [0.57, 1.31, 6.26], "O58": [4.98, 4.89, 10.93], "O62": [5.36, 3.06, 7.1], "O63": [5.52, 2.02, 0.54], "O64": [3.02, 10.82, 4.69], "O65": [8.73, 2.62, 5.13], "O66": [7.09, 4.86, 6.55], "O67": [4.33, 0.54, 2.71], "O68": [4.47, 5.7, 4.76], "O73": [2.91, 9.07, 6.59], "O75": [4.21, 8.53, 9.04], "O76": [5.66, 9.89, 7.05], "O79": [4.88, 1.12, 5.44], "O80": [3.55, 5.37, 2.1], "O82": [4.44, 10.62, 10.9], "O83": [8.91, 3.34, 7.54], "O87": [9.31, 6.12, 6.98], "O88": [5.2, 1.11, 8.89], "O89": [10.98, 4.43, 6.22], "O93": [1.72, 6.62, 6.26], "O95": [8.7, 0.36, 5.61], "O96": [8.7, 8.36, 6.34], "O99": [2.82, 1.15, 7.41], "O102": [4.08, 3.32, 3.39], "O103": [6.63, 4.61, 3.11], "O105": [2.79, 3.86, 6.1], "O107": [4.79, 7.2, 6.75], "O108": [9.89, 0.62, 8.26], "O111": [8.99, 5.48, 3.9], "O112": [4.78, 8.97, 4.52], "Co113": [8.2, 9.98, 7.5]}}, {"charge": "0", "unpaired_electrons": 1, "carriers": "on or beside the defect", "lowest_of_the_charges_tried_at_fermi_levels": "above 4.89 eV", "formation_energy_in_r2scan_ev": 2.89, "bonds_of_the_added_Co": "O at 2.06, O at 2.14, O at 2.28, O at 2.29, Hf at 2.58 Å", "atoms_with_most_spin": [{"atom": "Co113", "spin": 1.5}, {"atom": "Hf33", "spin": -0.2, "from_the_added_atom_angstrom": 2.6, "bonds": "O at 1.96, O at 2.04, O at 2.11, O at 2.26, O at 2.38, Co at 2.58 Å"}, {"atom": "Hf31", "spin": -0.12, "from_the_added_atom_angstrom": 2.8, "bonds": "O at 1.97, O at 2.07, O at 2.07, O at 2.15, O at 2.23, O at 2.33 Å"}], "other_minima": [{"uncorrected_energy_over_this_in_hse06_ev": 0.26, "unpaired_electrons": 3, "carriers": "some trapped elsewhere in the film"}], "unpaired_electrons_tried_in_either_method": [1, 3], "starts": {"HSE06": 3, "r²SCAN": 20}, "largest_force_ev_per_angstrom": 0.014, "relaxed_positions_of_atoms_that_moved_over_0.15_angstrom": {"Al25": [7.32, 3.03, 2.11], "Hf33": [10.03, 10.92, 10.65], "O48": [8.9, 2.32, 2.62], "O65": [8.45, 2.78, 5.18], "O78": [7.96, 1.16, 11.34], "O108": [9.97, 0.73, 8.28], "Co113": [8.59, 10.18, 8.65]}}]}